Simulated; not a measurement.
{"formula": "Rb2LaPuO6", "space_group": "Fm-3m", "property": "effective masses", "method": {"name": "r²SCAN without spin–orbit coupling or phonons, as the bare bands' conductivity masses, averaged over each edge's carriers at 300 K", "program": "The DFT code and BoltzTraP2 26.3.1", "known_error": "We have no test on magnets or on bands as narrow as its electrons', whose masses depend strongly on the functional, and whose real carriers often hop as small polarons."}, "notes": ["The distance to the next band is the least at one k-point, among the states within 0.1 eV of the edge.", "The masses are averaged over magnetic domains.", "The moments are held in their order, which a real crystal may have lost at 300 K. Another order, even of nearly the same energy, can halve or double a heavy mass.", "In reality an actinide's 5f bands are much changed by spin–orbit coupling and by correlation, which are left out, so the figures for any edge that is made of them are only a rough guide.", "The remaining notes are on the crystal's structure and ground state.", "A partly filled 5f shell has several states in r²SCAN, and a calculation can end in one that is up to 0.1 eV per atom above the lowest, with another gap and another ranking of the magnetic orders.", "r²SCAN puts the filled 5f levels of plutonium too high and the empty ones too low, so the real gap may be much wider than r²SCAN's, as it was by 1.5 to 2 eV in our tests of three dioxides.", "With spin–orbit coupling a gap in r²SCAN is usually too narrow, so it needn't be nearer the real one than the gap without.", "r²SCAN can choose the wrong magnetic order, or give one to a crystal that really has none."], "caution": "The crystal's structure or ground state is in some doubt; see the notes after the results.", "values": {"electron_mass_mₑ": 18, "electron_density_of_states_mass_mₑ": 23, "effective_density_of_conduction_states_at_300_K_per_cm3": 2.8e+21, "distance_to_the_next_conduction_band_of_its_spin_eV": 0.0, "hole_mass_mₑ": 2.1, "hole_density_of_states_mass_mₑ": 4.9, "effective_density_of_valence_states_at_300_K_per_cm3": 2.7e+20, "distance_to_the_next_valence_band_of_its_spin_eV": 0.0}, "structure": {"cell": {"a": 8.812}, "sites": [["Rb", "8c", 0.25, 0.25, 0.25], ["La", "4a", 0, 0, 0], ["Pu", "4b", 0.5, 0.5, 0.5], ["O", "24e", 0.2722, 0, 0]], "relaxed_in": "r²SCAN", "starting_structure": "a calculated one from the Alexandria database"}, "ground_state": {"method": "r²SCAN", "program": "dft", "energy_above_hull_meV_per_atom": 0, "magnetic_order": "antiferromagnetic"}, "notes_on_the_results": {"notes": ["Two bands of one spin meet at the conduction bottom, to within 5 meV.", "The magnetic cell is twice as large as the crystal's primitive cell. That folds the bands, so the next band can be the same one, brought from another wavevector.", "The remaining notes are on the crystal's structure and ground state.", "The ground state's moments on plutonium are the spins alone, without the orbital moments that spin–orbit coupling brings. The real moments on plutonium, and their order, may be quite different, or they may vanish."]}, "run_times": {"this_property": ["r²SCAN single point with band energies, 6 runs (20 atoms, 108 k-points, spin-polarised): from 25 s (bands at 28 k-points) to 1.9 min (bands at 320 k-points) on 16 vCPUs (Intel Xeon), summing to 7.5 min.", "BoltzTraP2, band interpolation and Boltzmann transport (20 atoms, 40 bands, 452 irreducible k-points): 30 s on 4 vCPUs (AMD EPYC).", "Together these used 2.0 vCPU-hours."]}}